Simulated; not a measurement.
{"formula": "Ba2SrS3", "space_group": "Immm", "property": "refractive index and optical absorption", "method": {"name": "r²SCAN+rVV10 by independent particles, moved to HSE06's gap, without excitons, local fields, phonons or spin–orbit coupling", "program": "dft", "known_error": "In our tests on 54 crystals with direct gaps over 1.2 eV, it missed the refractive index measured below the gap by 3% on average, while Abbe numbers were about a quarter too high, and absorption near the edge was often only half the measured."}, "notes": ["The onsets share the error of HSE06's gap. In our tests on 150 semiconductors to which it gave 1 to 4 eV, HSE06 missed the measured gap by 0.3 eV on average, and was up to about 1 eV too narrow in ionic ones.", "Coordinates of k are in the reciprocal axes of the conventional cell.", "The remaining notes are on the crystal's structure and ground state.", "The gap in r²SCAN+rVV10 is typically 20 to 30% too narrow, by our tests."], "caution": "The crystal's structure or ground state is in some doubt; see the notes after the results.", "structure": {"cell": {"a": 4.422, "b": 6.285, "c": 13.319}, "sites": [["Ba", "4i", 0, 0, 0.3328], ["Sr", "2a", 0, 0, 0], ["S", "2d", 0.5, 0, 0.5], ["S", "4j", 0.5, 0, 0.1579]], "relaxed_in": "r²SCAN+rVV10", "starting_structure": "a calculated one from the Alexandria database"}, "values": {"refractive_index_at_long_wavelengths": 2.09, "electronic_permittivity": 4.38, "refractive_index_at_589_nm": 2.18, "birefringence_at_long_wavelengths": 0.002, "birefringence_at_589_nm": 0.003, "abbe_number": 16, "onset_of_direct_absorption_at_1_per_μm_eV": 3.38, "onset_above_band_gap_eV": 0.2, "onset_of_direct_absorption_at_10_per_μm_eV": 3.69, "direct_absorption_at_589_nm_per_μm": 0, "efficiency_of_an_ideal_solar_cell_0.5_μm_thick_by_direct_absorption_percent": 1.7}, "ground_state": {"method": "r²SCAN+rVV10", "program": "dft", "energy_above_hull_meV_per_atom": 17, "magnetic_order": "none"}, "notes_on_the_results": {"notes": ["Every transition is moved up by 0.64 eV, which makes the least direct gap 3.34 eV, as in HSE06. The band gap in HSE06 is 3.18 eV, and without phonons nothing is absorbed between the two.", "The transition across r²SCAN+rVV10's least direct gap, at the zone-boundary point k = (0.5, 0, 0.5), is weak: its Kane energy 2|p|²/m is 0.94 eV, as a mean over polarisations (1.5 along a, 0.00 along b and 1.3 along c). The first transition at that point whose mean Kane energy is 1 eV or more lies 0.08 eV higher.", "The polarisations' onsets lie close together: their spread, from where one reaches 1 per μm to where all do, is 0.06 eV.", "Up to 10 eV, the mean ε₂, smoothed by 0.1 eV, has a peak of 6.9 at 7.5 eV.", "Sunlight (AM1.5G) offers 1.1 mA/cm² above the band gap of 3.18 eV, of which a film 500 nm thick on a mirror, with no reflection at its front, absorbs 0.7 by direct transitions. With only the radiative loss of a perfect absorber with that gap, a film's efficiency would be 1.7%.", "The remaining notes are on the crystal's structure and ground state.", "Another structure of this formula, one from OQMD in space group P-3m1, lies 5 meV per atom below the crystal."]}, "run_times": {"this_property": ["HSE06 single point with band energies (6 atoms, 48 k-points, bands at 7 k-points): 11 s on 16 vCPUs (AMD EPYC).", "r²SCAN+rVV10 single point with independent-particle optics, 2 runs (6 atoms, 120 k-points): 17 s (1 k-point for the optics, 30 empty bands) and 2.0 min (48 empty bands, k·p interpolation between the k-points) on 4 vCPUs (AMD EPYC).", "Together these used 12 vCPU-minutes."]}}